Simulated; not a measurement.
{"formula": "CdAlSbS", "space_group": "R3m", "property": "point defect", "of": {"defect": "S on Sb's site"}, "method": {"name": "r²SCAN+rVV10 supercell at one k-point, searched from several starting structures in PBEsol, corrected for its size, and set against HSE06's band edges", "program": "VASP 6.6.1, with our DFT code for the band edges and the permittivity, and pydefect 0.10.1 for the correction"}, "notes": ["Charges from +1 to −1 were calculated, in a supercell of 48 atoms whose images lie 11.2 Å apart. There, at one mean-value k-point, away from Γ, VASP relaxed eleven defect structures with PBEsol, and then, with r²SCAN+rVV10, the best at each charge that the defect held. A relaxation stops, often at its first step in the second functional, once it is predicted to gain under 4 meV more in the first or 8 meV in the second, and that gain is counted. One that runs out of steps may have up to 50 meV left. The size correction (after Kumagai and Oba) uses a static permittivity of 10.4 to 10.7 by axis.", "Only the nearest neighbours are listed, so longer bonds may be left out.", "The remaining notes are on the crystal's structure and ground state.", "Without spin–orbit coupling, a narrow gap in r²SCAN+rVV10 of a compound of Sb, Te, Hg or Tl can be too wide as well as too narrow.", "With spin–orbit coupling a gap in r²SCAN+rVV10 is usually too narrow, so it needn't be nearer the real one than the gap without."], "caution": "Some of these results are doubtful; see the notes after them.", "values": {"host_band_gap_eV": 1.05, "stable_charges": [1, 0], "transition_levels": [{"charges": "+1/0", "above_valence_band_eV": 1.02, "below_conduction_band_eV": 0.02, "kind": "shallow donor"}], "formation_energy_with_fermi_level_at_valence_band_top_eV": {"+1": 0.09, "0": 1.11}, "formation_energy_with_fermi_level_in_mid_gap_eV": 0.61, "growth_for_these_energies": {"favours_the_defect": "most", "chemical_potentials_from_elements_at_0_K_eV": {"S": -1.89, "Sb": -0.16}, "in_equilibrium_with": ["the phases into which the crystal would decompose, in its place", "elemental Cd", "solid Al₂S₃ from the Materials Project", "solid AlSb from the Materials Project", "solid CdSb from the Materials Project"]}}, "structure": {"cell": {"a": 4.267, "c": 20.548}, "sites": [["Cd", "3a", 0, 0, 0], ["Al", "3a", 0, 0, 0.4883], ["Sb", "3a", 0, 0, 0.8657], ["S", "3a", 0, 0, 0.3769]], "relaxed_in": "r²SCAN+rVV10", "starting_structure": "a calculated one, made by putting other elements into a structure from the Materials Project or the Crystallography Open Database and relaxing it with the learned potential PET-OMat"}, "ground_state": {"method": "r²SCAN+rVV10", "program": "our DFT code", "energy_above_hull_meV_per_atom": 36, "magnetic_order": "none"}, "notes_on_the_results": {"notes": ["Aligned by the mean electrostatic potential, HSE06's valence-band top lies 0.22 eV below r²SCAN+rVV10's, and its conduction-band bottom 0.21 eV above r²SCAN+rVV10's, whose gap is 0.62 eV with the supercell's settings. These values leave out spin–orbit coupling, which narrows the ground state's gap by 0.20 eV. Unless it is said below, a deep level stays put while those edges move, so its depth changes by that edge's shift.", "The level (+1/0) is shallow: no deeper state of its electron was found by a search that began in PBEsol, and a hydrogen-like model with a calculated band mass of 0.18 free-electron masses binds it by roughly 0.022 eV.", "At a charge of +1, it has 3 Al at 2.41 to 2.44 Å and 1 Cd at 2.88 Å, where Sb had 3 Al at 2.62 Å and 1 Cd at 2.76 Å.", "These energies put the crystal 36 meV per atom above its competing phases of other formulas, so it is taken as level with them, which narrows the chemical potentials' range or fixes them.", "At a charge of −1 the extra electrons spread widely from each of the search's usual starting structures that settled in PBEsol, whose conduction band lies too low. So four distorted starting structures were relaxed again at a k-point where that band lies 0.67 eV higher. The lowest structure that kept those electrons localised was relaxed in r²SCAN+rVV10 at the usual k-point, and kept them there too.", "With the Fermi level at the valence-band top, the formation energy is 2.98 eV at a charge of −1. By these runs that charge is never stable, and in a larger cell the defect may not keep it."], "on_the_method": {"known_error": "This sort of defect wasn't checked systematically, but donors' levels deeper than 0.1 eV were 0.4 eV from measured ones on average, and anion vacancies' 0.6 eV; formation energies were 0.5 eV off for Schottky and Frenkel pairs, nearly all in halides, and a like calculation of neutral oxygen vacancies was 0.8 eV off."}}, "run_times": {"this_property": ["Our DFT code, r²SCAN single point, 2 runs (4 atoms): 5 s (108 k-points) and 8 s (392 k-points) on 4 vCPUs.", "Our DFT code, r²SCAN single point with band energies, 4 runs (4 atoms, 242 k-points): from 4 s (bands at 12 k-points) to 12 s (bands at 150 k-points) on 4 vCPUs, summing to 28 s.", "Our DFT code, HSE06 single point with band energies (4 atoms, 196 k-points, bands at 1 k-point): 20 s on 16 vCPUs (AMD EPYC 9R45).", "Our DFT code, r²SCAN single point with band energies (4 atoms, 196 k-points, bands at 4 k-points): 3 s on 4 vCPUs (Intel Xeon 6975P-C).", "Our DFT code, r²SCAN DFPT Γ-point phonons, permittivity and Born charges with their ground state (4 atoms, 392 k-points, further k-points of its own for the field's response): 3.9 min on 4 vCPUs (Intel Xeon Platinum 8259CL).", "pydefect, finite-size charge corrections, 11 runs: 2 to 4 s each on 4 vCPUs (AMD EPYC), summing to 31 s.", "Its runs, timed or not, include those on the perfect crystal, and any on an element, but not those behind its hull of competing phases."]}}